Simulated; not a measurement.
{"defect": "a dangling bond on As, backed by two Ga and one As", "passivant": "O in place of the As", "place": "1.2 Å into the GaAs from interface 2, the lower As-terminated (001) face of GaAs under Al₂O₃", "stack": "Al₂O₃ on As-terminated GaAs(001)", "series": ["one dangling bond's passivants (at H108, a dangling bond on As, backed by two Ga and one As) in a stack of Al₂O₃ on As-terminated GaAs(001), by the passivant", "O in place of the As on the dangling bonds in a stack of Al₂O₃ on As-terminated GaAs(001)"], "model": "The clean cell has 242 atoms and is 11.3 × 11.3 Å in the plane. It repeats 19 Å of GaAs and 12 Å of amorphous Al₂O₃, with no vacuum. The cell is a periodic stack of 19 Å of GaAs(001), at its own r²SCAN lattice in the plane, and 12 Å of amorphous Al₂O₃, of about 3.1 g/cm³. The channel's two faces have 12 As–Al and 4 As–H bonds, and 4 As–As between their own atoms. The film has just enough oxygen to close every shell. The learned potentials NEP89 and PET-MAD melted the film and cooled it over about 110 ps, with restraints that kept the faces' chosen bonds, the layers and a small dipole, and kept it from crystallising. It was chosen from several such quenches for a clean gap and a weak field in the channel, in r²SCAN. r²SCAN made and undid 24 defects in it, to let it settle, and relaxed its atoms and its period. A real interface has many local structures, and this is only one model. Its faces' As was allowed to bond to the film's metal but not to O, which sets a large dipole. Eight As atoms there are threefold. In HSE06 the film's bands, and probably its defects' levels with them, lie 1.0 eV lower against the channel than on a cation-terminated (001) face, and the barrier for electrons is 0.4 eV in place of 1.4. Measured barriers are nearer the latter.", "method": "Plane-wave PAW DFT in our DFT code, with waves that fade out about a cutoff of 510 eV and end at 561, the one k-point (¼, ¼, ¼) and 0.01 eV of Gaussian smearing. The meta-GGA r²SCAN and the screened hybrid HSE06 each relaxed all the atoms, at a fixed lattice. The learned potential PET-MAD, which knows no charge, relaxed 12 starts of the bare defect and 29 with the passivant, and proposed their forms. Rough neutral single points, and then the relaxed states' orbitals, suggested which charges could be stable with the Fermi level between about -1.6 and 1.8 eV on HSE06's scale below. No charge past ±4 was tried, nor past ±2 in a cell that differs from the clean one only by an O atom or an added H. r²SCAN relaxed the likeliest forms, and any that were built by rule, with the charge +1, 0 or −1 when bare and +2, +1, 0, −1 or −2 with the passivant. HSE06 relaxed the lowest of them, and further starts. Each charge's lowest state was then solved again with a free spin and a search for lower electronic states. A charge counts only if it stays at the defect, and its periodic images are removed by this study's own solution of Komsa and Pasquarello's model for layered dielectrics. The single points are only of the charges that HSE06 holds. So small a cell can't show a shallow level. A layer's band edges are calculated apart, in the same functional on a k-mesh, and lined up by the potential at its inner atoms. They are the bulk material's, and lack a thin layer's confinement, though a monolayer's are those of the lone sheet. A crystal's have r²SCAN's shift from spin–orbit coupling, which nothing else has, and a glass's lie in the tails of its bands. No energy has vibrations or temperature.", "known_errors": "Against 10 measured activation energies of H₂'s reaction with dangling bonds and of the H's loss, with zero-point terms, HSE06 was 0.35 eV off on average (16% of their size). That missed our marks, but beat predicting no change between like cases. The others' mean misses were: HISS 0.36 eV (17%), r²SCAN 0.39 eV (18%). At the Si and Ge of a channel, its barriers counted from H₂ in the gas were on average 0.33 eV too low (21%), and its energies to free an H atom 0.48 eV too high (18%). Some of the measured barriers count from H₂ dissolved in the oxide, which could move that first error by 0.1 eV (6%) either way. Those are all in Si, SiGe, SiC or SiO₂, and no other material's, passivant's or step's energy was checked. r²SCAN's anharmonic X–H stretches were on average 2.6% from 12 measured ones, some of them on free surfaces. That failed our check, as it did no better between like cases than predicting no change. Against 10 measured levels of dangling bonds at Si and SiC under SiO₂, HSE06 was 0.58 eV off on average (28% of the gap). That failed our check, as it did no better between like cases than predicting no change. On Si its +1/0 levels were on average 0.31 eV too low (28%), and its 0/−1 levels 0.13 eV too high (12%). On SiC those of a C adatom over a second-layer C, which may not be the measured centre, were 2.01 eV too high (62%). Against 46 measured levels of main-group defects in bulk crystals, placed in the middle of such stacks' channels, HSE06 gave a value for 43, and was 0.13 eV off on average (7% of the gap). That missed our marks, but beat predicting no change between like cases. Against 24 measured levels of transition metals placed likewise, HSE06 was 0.18 eV off on average (13% of the gap). That passed our check. Against 9 measured levels in insulators, which are less surely assigned, HSE06 gave a value for 7, and was 0.54 eV off on average (8% of the insulator's calculated gap), mostly too low. That missed our marks, but beat predicting no change between like cases. Against 36 measured valence offsets at insulators, HSE06 was 0.73 eV off on average (36% of their size), mostly too low. That missed our marks, but beat predicting no change between like cases. HSE06's isotropic hyperfine couplings were a median of 22% from 9 measured ones. That missed our marks, but beat predicting no change between like cases. This stack's HSE06 barrier for holes from GaAs into amorphous Al₂O₃, as a mean over its interfaces, is 1.01 eV (36%) over the median of 3 laboratories' measurements, which span 0.7 eV. This stack's HSE06 barrier for electrons from the valence edge of GaAs into amorphous Al₂O₃, as a mean over its interfaces, is 1.87 eV (54%) under the median of 2 laboratories' measurements. A 4×4 k-mesh moved r²SCAN's formation energies of seven defects by up to 0.03 eV (about 1%) in a stack on Si that is 12 Å wide, and a Si vacancy's by 0.18 eV (about 5%) in one of 11 Å. The search for forms had one round unless the method says two, and it can miss a lower one, above all in a glass. After one round, a harder search put some charge over 0.1 eV lower in r²SCAN in 18 of 70 random defects, by 0.55 eV on average (19% of those formation energies) and up to 1.3. After two, a third round did so in 8 of 50 others, by 0.47 eV on average (23% of those formation energies) and up to 1.0. A state with fewer than two unpaired electrons had our DFT code's light search for lower electronic states, and its standard one lowered none of 180 such states. In 139 defects, VASP's r²SCAN levels on the same structures differed by 0.02 eV on average (0.8% of the first layer's HSE06 gap). In 73 cases drawn at random, a wider search from another seed found a passivated form over 0.1 eV lower in r²SCAN for 21, by up to 3.44 eV (74% of its binding energy). In 69 cases, VASP's r²SCAN binding energy on the same structures differed by 0.03 eV on average (0.5%).", "notes": ["Where a charge has rebonded, that goes into its binding and reaction energies too.", "Bare: None of the other charges that were tried gave HSE06 a deep level in that range. This cell can't show a shallow level.", "With the passivant: In HSE06's charge +2 and +1 every held start rebonded, so that the defect left the site at which it was made, or spread into the glass. A level to a charge that stayed includes that rearrangement, which needn't be undone when the carrier returns.", "With the passivant: In r²SCAN charge 0 lies 0.26 eV lower, by its relaxation alone, once the defect has moved to a site nearby, which isn't counted here.", "With the passivant: At a level outside the gap of GaAs, one of the two charges would in time give its carrier to those bands. It stays at the defect here, since this thin cell's gap is wider or its own atoms hold it."], "conventions": "Edges, levels and orbitals count from each functional's own valence edge of GaAs, where that layer comes nearest to the bare defect. A built-in field makes that edge vary with depth, which moves any energy that changes the charge. A binding energy is what it takes to remove the passivant, and a reaction energy is negative where passivation gives energy off. A solid element has its r²SCAN structure, with rVV10 for As, a dense k-mesh, and no spin unless it's Cr, Mn, Fe, Co or Ni. An energy at an edge or at mid-gap has the Fermi level there in GaAs, and each defect in its lowest held charge. Atoms keep their numbers in the clean stack, added ones follow those, and z runs across the layers. Each near atom is at its periodic image nearest the defect, so a bond may cross the cell's edge. An IAO charge is an atom's charge in our DFT code's intrinsic atomic orbitals.", "band_edges_eV": {"HSE06": {"GaAs": {"valence": 0.0, "conduction": 1.25}, "amorphous Al₂O₃": {"valence": -3.65, "conduction": 1.79}}, "HISS": {"GaAs": {"valence": 0.0, "conduction": 1.62}, "amorphous Al₂O₃": {"valence": -4.22, "conduction": 2.28}}, "TASK": {"GaAs": {"valence": 0.0, "conduction": 1.56}, "amorphous Al₂O₃": {"valence": -3.36, "conduction": 2.75}}, "r²SCAN": {"GaAs": {"valence": 0.0, "conduction": 0.85}, "amorphous Al₂O₃": {"valence": -3.06, "conduction": 1.32}}, "G₀W₀ from HSE06, in the bulk crystal, on HSE06's scale, with no like correction to the defect's levels": {"known_error": "G₀W₀'s edges aren't shown to be better than the hybrids'. It has no vertex terms or vibrations, its gap of Si is 1.41 eV, or 26% over the 1.12 measured at room temperature, and a start from r²SCAN made seven crystals' gaps 6 to 15% narrower.", "GaAs": {"valence": -0.58, "conduction": 0.91}}}, "reaction_energy_at_mid-gap_eV": {"exchanging atoms with O₂ molecules and grey As": {"HSE06": -0.65, "HISS": -0.67, "r²SCAN": -0.9}}, "effect on the gap of GaAs": {"bare, it has the charge −1 across the gap, as a fixed charge or an ionised acceptor; with the passivant, it has a deep level in the gap, with a charge that has rebonded": ["HSE06", "HISS", "r²SCAN"], "bare, it has the charge −1 across the gap, as a fixed charge or an ionised acceptor; with the passivant, it has a deep level in the gap": ["TASK"]}, "lowest_held_charges_as_the_Fermi_level_rises_through_that_gap": {"bare": {"HSE06": ["−1"], "HISS": ["−1"], "TASK": ["−1"], "r²SCAN": ["−1"]}, "passivated": {"HSE06": ["+1", "0", "−1", "−2"], "HISS": ["+1", "−1", "−2"], "TASK": ["−1", "−2"], "r²SCAN": ["+1", "−1", "−2"]}}, "charge_transition_levels_eV": {"bare": "No deep level was found.", "passivated": {"+2/+1": {"HSE06": -0.36, "HISS": -0.37, "TASK": -0.62}, "+1/0": {"HSE06": 0.24, "HISS": 0.56, "TASK": 0.09, "r²SCAN": 0.1}, "+1/−1": {"HSE06": 0.26, "HISS": 0.45, "TASK": -0.07, "r²SCAN": 0.0}, "0/−1": {"HSE06": 0.27, "HISS": 0.34, "TASK": -0.23, "r²SCAN": -0.1}, "−1/−2": {"HSE06": 0.75, "HISS": 0.99, "TASK": 0.79, "r²SCAN": 0.53}}}, "agreement_of_the_functionals": {"all_give_the_reaction_with_the_elements_one_sign": true}, "bare_at_mid-gap_in_HSE06": [{"charge": "−1", "net_spin_moment_mu_B": 0, "atoms": [{"atom": "As5", "bonds_angstrom": {"Ga14": 2.481, "As4": 2.483, "Ga13": 2.541}, "bond_angles_degrees": [98.6, 102.3, 107.4], "iao_charge": -0.1, "iao_charge_in_the_clean_stack": 0.18}], "largest_move_of_a_host_atom_angstrom": {"within 5 Å": 0.51, "beyond": 0.1}, "included_correction_for_periodic_images_eV": 0.05}], "passivated_in_HSE06": [{"charge": "+2", "net_spin_moment_mu_B": 0, "atoms": [{"atom": "O243", "bonds_angstrom": {"Al224": 1.735, "As4": 1.737}, "bond_angles_degrees": [125.8], "iao_charge": -0.85}, {"atom": "As4", "bonds_angstrom": {"O243": 1.737, "Ga15": 2.408, "As23": 2.571, "Ga10": 2.643}, "bond_angles_degrees": [71.1, 103.3, 105.1, 113.0, 114.8, 139.0], "iao_charge": 0.61, "iao_charge_in_the_clean_stack": -0.13}, {"atom": "Al224", "bonds_angstrom": {"O243": 1.735, "O235": 1.754, "O227": 1.82, "O116": 1.883}, "bond_angles_degrees": [84.5, 99.9, 101.2, 111.8, 116.5, 137.4], "iao_charge": 1.33, "iao_charge_in_the_clean_stack": 1.12}, {"atom": "Ga15", "bonds_angstrom": {"As7": 2.348, "As20": 2.398, "As4": 2.408}, "bond_angles_degrees": [99.0, 107.9, 152.9], "iao_charge": 0.11, "iao_charge_in_the_clean_stack": 0.08}, {"atom": "As23", "bonds_angstrom": {"Ga14": 2.463, "Ga29": 2.483, "As4": 2.571, "Ga32": 2.801}, "bond_angles_degrees": [91.9, 94.2, 107.3, 112.2, 112.7, 138.6], "iao_charge": -0.04, "iao_charge_in_the_clean_stack": -0.08}], "new_bonds_angstrom": {"As4–As23": 2.57, "As4–O243": 1.74, "Al224–O243": 1.74}, "broken_bonds_angstrom": {"As4–Al224": 3.09, "Ga15–As23": 2.9}, "largest_move_of_a_host_atom_angstrom": {"within 5 Å": 0.93, "beyond": 0.42}, "localised_orbitals": [{"eV": 0.59, "spin": "both", "filling": 0.0, "share_on_the_near_atoms": 0.56, "largest_shares": {"As4": 0.16, "Ga14": 0.11, "As23": 0.11, "Ga10": 0.08}}], "included_correction_for_periodic_images_eV": 0.08}, {"charge": "+1", "net_spin_moment_mu_B": 1, "atoms": [{"atom": "O243", "bonds_angstrom": {"Al224": 1.727, "As4": 1.755}, "bond_angles_degrees": [113.2], "iao_charge": -0.85}, {"atom": "As4", "bonds_angstrom": {"O243": 1.755, "Ga15": 2.445, "Ga10": 2.46}, "bond_angles_degrees": [100.5, 105.3, 133.0], "iao_charge": 0.52, "iao_charge_in_the_clean_stack": -0.13}, {"atom": "Al224", "bonds_angstrom": {"O243": 1.727, "O235": 1.751, "O227": 1.822, "O116": 1.894}, "bond_angles_degrees": [84.6, 99.6, 102.9, 105.6, 114.8, 139.4], "iao_charge": 1.31, "iao_charge_in_the_clean_stack": 1.12}], "new_bonds_angstrom": {"As4–O243": 1.75, "Al224–O243": 1.73}, "broken_bonds_angstrom": {"As4–Al224": 2.91}, "largest_move_of_a_host_atom_angstrom": {"within 5 Å": 1.15, "beyond": 0.3}, "hirshfeld_spins": {"As4": 0.59}, "hyperfine_couplings_MHz": [{"atom": "As4", "isotope": "As-75", "isotropic": 49.4, "principal_values": [-178.7, -167.0, 494.0]}, {"atom": "As23", "isotope": "As-75", "isotropic": 77.2, "principal_values": [59.7, 61.2, 110.8]}, {"atom": "Ga10", "isotope": "Ga-69", "isotropic": -56.9, "principal_values": [-61.6, -60.4, -48.7]}, {"atom": "As18", "isotope": "As-75", "isotropic": 37.9, "principal_values": [25.6, 26.8, 61.2]}], "localised_orbitals": [{"eV": 0.54, "spin": "down", "filling": 0.0, "share_on_the_near_atoms": 0.78, "largest_shares": {"As4": 0.48, "O243": 0.07}}], "included_correction_for_periodic_images_eV": 0.02}, {"charge": "0", "net_spin_moment_mu_B": 0, "atoms": [{"atom": "O243", "bonds_angstrom": {"As4": 1.83, "Ga14": 1.94}, "bond_angles_degrees": [125.3], "iao_charge": -0.79}], "new_bonds_angstrom": {"As4–O243": 1.83, "Ga14–O243": 1.94}, "largest_move_of_a_host_atom_angstrom": {"within 5 Å": 0.45, "beyond": 0.16}, "included_correction_for_periodic_images_eV": 0.0}, {"charge": "−1", "net_spin_moment_mu_B": 1, "atoms": [{"atom": "O243", "bonds_angstrom": {"Ga14": 1.827, "Ga13": 1.849}, "bond_angles_degrees": [129.5], "iao_charge": -0.8}, {"atom": "As4", "bonds_angstrom": {"Al224": 2.389, "Ga15": 2.426, "Ga10": 2.44}, "bond_angles_degrees": [114.4, 121.8, 123.4], "iao_charge": -0.11, "iao_charge_in_the_clean_stack": -0.13}], "new_bonds_angstrom": {"Ga13–O243": 1.85, "Ga14–O243": 1.83}, "largest_move_of_a_host_atom_angstrom": {"within 5 Å": 0.62, "beyond": 0.18}, "hirshfeld_spins": {"As4": 0.67}, "hyperfine_couplings_MHz": [{"atom": "As4", "isotope": "As-75", "isotropic": 130.9, "principal_values": [-104.9, -101.9, 599.6]}, {"atom": "As18", "isotope": "As-75", "isotropic": 47.7, "principal_values": [36.1, 38.2, 68.7]}, {"atom": "As23", "isotope": "As-75", "isotropic": 42.0, "principal_values": [29.3, 30.6, 66.1]}, {"atom": "Ga15", "isotope": "Ga-69", "isotropic": -50.5, "principal_values": [-55.9, -48.3, -47.3]}], "localised_orbitals": [{"eV": 1.07, "spin": "down", "filling": 0.0, "share_on_the_near_atoms": 0.68, "largest_shares": {"As4": 0.57}}], "included_correction_for_periodic_images_eV": 0.04, "near_atoms_angstrom": {"O243": [0.37, 1.01, 0.13], "Ga14": [1.65, 0.07, 1.05], "Ga13": [-0.77, 2.34, 0.73], "As4": [-2.13, -1.55, -0.08], "As23": [0.51, -1.66, 2.41], "Al224": [-1.76, -1.36, -2.43], "O198": [0.64, -1.36, -2.96], "O235": [-1.32, 0.22, -3.06], "Ga15": [-0.75, -3.21, 1.02], "Al211": [2.34, -1.17, -2.27], "As18": [-2.4, 1.13, 2.26], "Al179": [0.45, 0.58, -3.5], "As8": [3.62, -1.17, -0.23], "Ga29": [-1.02, -0.28, 3.73], "O240": [2.32, 0.46, -3.09], "O130": [-0.23, 2.37, -3.22], "Ga10": [-3.95, -0.36, 1.04]}}, {"charge": "−2", "net_spin_moment_mu_B": 0, "atoms": [{"atom": "O243", "bonds_angstrom": {"Ga14": 1.815, "Ga13": 1.837}, "bond_angles_degrees": [130.8], "iao_charge": -0.8}], "new_bonds_angstrom": {"Ga13–O243": 1.84, "Ga14–O243": 1.81}, "largest_move_of_a_host_atom_angstrom": {"within 5 Å": 0.6, "beyond": 0.19}, "included_correction_for_periodic_images_eV": 0.18}], "higher_forms_with_the_passivant": {"charge 0": {"r²SCAN": [{"eV_higher": 0.07, "net_spin_moment_mu_B": 0, "new_bonds_angstrom": {"As4–O243": 1.91, "Ga13–O243": 2.2, "Ga14–O243": 2.14}}]}}, "charges_tried_and_not_held_with_the_passivant": {"r²SCAN": {"+2": "the charge or a change of bonds went elsewhere in the stack"}}, "run_times": ["r²SCAN relaxation in our DFT code, 24 runs (241 to 242 atoms): 146 to 1,374 s each on 16 vCPUs (AMD EPYC, Intel Xeon, Intel Xeon 6975P-C).", "search of the defect's forms with the learned potential PET-MAD, 2 runs (241 atoms): 129 to 422 s each on 16 vCPUs (AMD EPYC, Intel Xeon).", "r²SCAN single point with a search for lower states in our DFT code, 8 runs (241 to 242 atoms): 100 to 569 s each on 32 vCPUs (AMD EPYC, AMD EPYC 9755, Intel Xeon).", "r²SCAN rough single points on the proposed forms in our DFT code, 4 runs (241 atoms): 134 to 209 s each on 16 vCPUs (AMD EPYC, Intel Xeon 6975P-C).", "r²SCAN relaxation in our DFT code (241 atoms): 24 s on one H100.", "HSE06 relaxation in our DFT code (242 atoms): 32 s on one H200.", "HSE06 single point with a search for lower states in our DFT code (242 atoms): 48 s on one H200.", "HSE06 relaxation in our DFT code, 11 runs (241 atoms): 301 to 2,180 s each on 32 vCPUs (AMD EPYC, AMD EPYC 9755, Intel Xeon).", "HSE06 relaxation in our DFT code (241 atoms): 36 s on one H100.", "HSE06 single point with a search for lower states in our DFT code, 5 runs (241 atoms): 970 to 3,034 s each on 32 vCPUs (AMD EPYC, Intel Xeon).", "HISS single point with a search for lower states in our DFT code, 2 runs (241 atoms): 62 to 72 s each on one H100.", "HISS single point with a search for lower states in our DFT code (242 atoms): 74 s on one H200.", "TASK single point with a search for lower states in our DFT code, 2 runs (241 atoms): 14 to 15 s each on one H100.", "TASK single point with a search for lower states in our DFT code, 5 runs (241 to 242 atoms): 99 to 197 s each on 32 vCPUs (AMD EPYC).", "HSE06 single point with a search for lower states in our DFT code (241 atoms): 49 s on one H100.", "HISS single point with a search for lower states in our DFT code, 4 runs (241 atoms): 975 to 2,325 s each on 32 vCPUs (AMD EPYC, Intel Xeon)."]}